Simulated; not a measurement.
{"subject": "A step of wet etching: the Si–N bond of Si(OH)₃–NH₂, attacked in water by HF, with 3 further water molecules", "context": "The cluster is a free molecule that stands for one site of silicon nitride, with no lattice to hold it. The etchant is met in dilute HF. Clusters and etchants are crossed systematically, so this needn't be a workable etch, and one step's rate isn't a film's etch rate.", "cluster_smiles": "O[Si:1](O)(O)[NH2:2]", "etchant_smiles": "[FH:3]", "numbered_atoms": "1 is the centre, 2 leaves it, and 3 or an atom like it attacks. Protons on N, O, S and halogens are free to move, so the names are of the starting forms.", "total_charge": 0, "method": {"search": "A learned potential (OrbMol-v2), with a correction for the solvent that we fitted to DFT, searched at random for the complexes, intermediates and saddles, with protons passing directly or by way of the other molecules. It kept only paths on which the named etchant breaks the named bond, though a water may bind the centre too, and which leave the cluster's other bonds whole. So an attack by another of the molecules, on another bond or on a capping group may be faster. Most of that search ran on a quicker network that we taught to copy the potential, which then refined the lowest. All structures are closed shells, so no path by way of radicals, or of the solid's own electrons and holes, was searched.", "structures_and_vibrations": "B3LYP-D4 in PySCF, in a C-PCM continuum of water with SMD's radii (but at least 2 Å for metals), then converged the lowest candidates, followed each saddle downhill to both its ends by relaxations in short steps, and gave the vibrations, by differences of its forces. Its basis is def2-SVP on H to F, and def2-TZVP on heavier atoms without the main groups' f functions, with diffuse functions on N, chalcogens and halogens. Every structure, vibration and energy here is from DFT or beyond. ", "energies": "Final energies are single points by PySCF, in the def2-TZVPD basis with density fitting, in SMD's continuum of water at 25 °C, with SMD18's radii for Br and I and at least 2 Å for each metal. Elements past Kr have def2's scalar-relativistic core potentials, and there is no other relativity, no spin–orbit coupling and no counterpoise correction. The second continuum is C-PCM, with 1.2 times the van der Waals radii (1.32 Å for H, and at least 2.4 Å for metals) and no surface tensions. The values in a vacuum are on the same structures. There most ions with two or more negative charges don't bind their last electrons, which only the basis holds in. CCSD(T) is a composite estimate of its basis limit in a vacuum, with ωB97M-V's solvation energy added: Hartree–Fock in quadruple zeta, MP2's correlation extrapolated from triple and quadruple zeta (both by PySCF), and Psi4's DLPNO-CCSD(T) less its local MP2 in triple zeta, with its normal cut-offs, but for a tight one on pairs and looser ones on triples. The bases are jun-cc-pV(n+d)Z for H, B to F and Al to Cl, cc-pwCVnZ for the d block, and aug-cc-pwCVnZ less its highest diffuse shell for the heavier p block, with core potentials from Cu on. The d block's outer cores and the heavier p block's d shells are correlated, and other cores are frozen. On 14 small reactions of ours, the local approximation was 0.014 eV (0.6% of their mean size) from canonical CCSD(T) on average, and at most 0.04 eV (3%), and bound every complex a little too weakly.", "charges_and_bond_orders": "Charges, Wiberg's bond orders (both in intrinsic atomic orbitals) and frontier levels are ωB97M-V's in SMD. Atoms are numbered by their lines in that point's own structure, and angles are in degrees.", "free_energies": "A free energy adds to each method's energy the zero-point and thermal terms of a rigid rotor and harmonic oscillator, with Grimme's free-rotor entropy for soft modes, at 1 mol/L. Each state is the lowest arrangement that was found for it, with no symmetry number or entropy of conformers, so values are for one bond. Changes of conformer and of hydrogen bonds, the moves of protons away from an intermediate's centre or within the reactants' and products' complexes, and a metal's uptake of water are all taken to be fast.", "barriers_and_rates": "The barrier is the largest rise in free energy along the path, from the separate reactants, their complex, or any intermediate that is reached before that rise's top. B3LYP-D4, with estimated thermal terms, judges which minima off the path are so reached. But where such a minimum seemed deep enough to raise the barrier, and its way in lay within about 30 kJ/mol of that top, ωB97M-V at 25 °C settles it for all methods. Every method's barrier is along the path that is lowest by ωB97M-V, which needn't be its own lowest. Rates are Eyring's, with no tunnelling or recrossing. The continuum is that of pure water at 25 °C at every temperature, which is a rough stand-in for a hot or concentrated bath, and its own entropy is counted in the energy. Bringing molecules together costs a gas's entropy here, so a barrier from the separate reactants probably grows too fast with temperature, by roughly 15 kJ/mol in 100 K, and these rates give no reliable activation energy."}, "known_errors": "These calculations missed their check against measurements, in every method. On 31 measured rates of molecules in water, ωB97M-V's barriers are 13 kJ/mol (17%) off on average, which is over a hundredfold in rate. It orders 49 of 53 clearly different pairs of molecules' rates rightly, but its differences are about as far off as the measured ones are large. Against 19 etch rates of Si, Ge and their compounds, each taken as one site's barrier, it's 27 kJ/mol (30%) off, and orders only 16 of 21 clear pairs rightly, so it doesn't predict selectivities. Its 22 activation energies are 30 kJ/mol (51%) too low on average. No molecule tested an oxidation, fluoride's attack on Si, or any bond of Si or Ge but Si–O, and nothing tested HfO₂, ZrO₂, a low-k film or any III–V compound but AlN. For Si–N bonds, ωB97M-V's barriers are 38 kJ/mol (40%) too low on average against six etch rates of silicon nitride, and they wrongly make it faster than silica in dilute HF. In our own tests, three new searches in place of the one, with an earlier and less thorough way of following them up, moved 102 barriers by 4 kJ/mol (6%) on average, 13 of them by over 10, and by at most 26. Converging and vibrating the structures again in a triple-zeta basis on every atom moved 21 smaller cases' barriers by 1.2 kJ/mol (1.4%) on average, and by at most 4. The forces leave out the grid's response. Adding it, on a finer grid, moved 34 structures' free energies by 0.3 kJ/mol on average (0.4% of a typical barrier), and by at most 3.", "separate_reactants": {"about": "The zero of every level is the cluster alone at 1 mol/L, and the etchant together with its waters at 1 mol/L, each in the continuum.", "cluster": {"centre": "Si2", "centre's_charge": 1.91, "centre's_neighbours": [{"atoms": "Si2–N1", "group": "NH₂, which leaves", "length_ang": 1.694, "bond_order": 0.83, "charge": -1.07, "hydrogen_bonds_accepted": 0}, {"atoms": "Si2–O3", "group": "OH", "length_ang": 1.649, "bond_order": 0.73, "charge": -0.92, "hydrogen_bonds_accepted": 0, "angle_from_the_leaving_atom": 118}, {"atoms": "Si2–O4", "group": "OH", "length_ang": 1.646, "bond_order": 0.74, "charge": -0.92, "hydrogen_bonds_accepted": 0, "angle_from_the_leaving_atom": 104}, {"atoms": "Si2–O5", "group": "OH", "length_ang": 1.644, "bond_order": 0.73, "charge": -0.92, "hydrogen_bonds_accepted": 0, "angle_from_the_leaving_atom": 111}], "highest_filled_eV": -10.012, "lowest_empty_eV": 0.642}, "etchant_with_its_waters": {"molecules": "HF + 3 H₂O", "highest_filled_eV": -11.694}}, "mechanism": "associative: the centre takes a new group, and the bond breaks afterwards", "lowest_path_found": [{"point": "the reactants' complex", "molecules": "SiH₆NO₃⁺ + F⁻ + 3 H₂O", "free_energy_at_25_C_kJ_per_mol": {"ωB97M-V": 2.8, "PBE0-D3(BJ)": -5.4, "r²SCAN-D4": -10.4, "LC-ωPBE-D3(BJ)": 1.0, "CCSD(T)": 7.2, "ωB97M-V in C-PCM": 2.9}, "energy_without_thermal_terms_by_ωB97M-V_kJ_per_mol": -64.5, "centre": "Si2", "centre's_charge": 1.95, "centre's_neighbours": [{"atoms": "Si2–N5", "group": "NH₃, which leaves", "length_ang": 1.839, "bond_order": 0.52, "charge": -0.81, "hydrogen_bonds_accepted": 0}, {"atoms": "Si2–O1", "group": "OH", "length_ang": 1.609, "bond_order": 0.82, "charge": -0.94, "hydrogen_bonds_accepted": 0, "angle_from_the_leaving_atom": 105}, {"atoms": "Si2–O3", "group": "OH", "length_ang": 1.622, "bond_order": 0.79, "charge": -0.9, "hydrogen_bonds_accepted": 0, "angle_from_the_leaving_atom": 107}, {"atoms": "Si2–O4", "group": "OH", "length_ang": 1.601, "bond_order": 0.84, "charge": -0.95, "hydrogen_bonds_accepted": 0, "angle_from_the_leaving_atom": 105}]}, {"point": "saddle 1", "what": "Between the two ends of its descents, Si2–F6 forms.", "unstable_mode_per_cm": "92i", "that_mode_mostly_changes": ["Si2–F6"], "free_energy_at_25_C_kJ_per_mol": {"ωB97M-V": 8.9, "PBE0-D3(BJ)": 10.2, "r²SCAN-D4": -1.0, "LC-ωPBE-D3(BJ)": 11.3, "CCSD(T)": 14.8, "ωB97M-V in C-PCM": 11.0}, "energy_without_thermal_terms_by_ωB97M-V_kJ_per_mol": -60.4, "centre": "Si2", "centre's_charge": 1.9, "centre's_neighbours": [{"atoms": "Si2–N5", "group": "NH₃, which leaves", "length_ang": 1.861, "bond_order": 0.51, "charge": -0.78, "hydrogen_bonds_accepted": 0}, {"atoms": "Si2–O1", "group": "OH", "length_ang": 1.622, "bond_order": 0.79, "charge": -0.93, "hydrogen_bonds_accepted": 0, "angle_from_the_leaving_atom": 96}, {"atoms": "Si2–O3", "group": "OH", "length_ang": 1.622, "bond_order": 0.79, "charge": -0.93, "hydrogen_bonds_accepted": 0, "angle_from_the_leaving_atom": 96}, {"atoms": "Si2–O4", "group": "OH", "length_ang": 1.622, "bond_order": 0.79, "charge": -0.93, "hydrogen_bonds_accepted": 0, "angle_from_the_leaving_atom": 96}, {"atoms": "Si2–F6", "group": "F", "length_ang": 2.47, "bond_order": 0.15, "charge": -0.65, "hydrogen_bonds_accepted": 3, "angle_from_the_leaving_atom": 180}]}, {"point": "intermediate 1", "what": "an adduct", "molecules": "SiH₆NO₃F + 3 H₂O", "free_energy_at_25_C_kJ_per_mol": {"ωB97M-V": -45.7, "PBE0-D3(BJ)": -43.1, "r²SCAN-D4": -47.8, "LC-ωPBE-D3(BJ)": -43.4, "CCSD(T)": -47.6, "ωB97M-V in C-PCM": -44.9}, "energy_without_thermal_terms_by_ωB97M-V_kJ_per_mol": -118.4, "centre": "Si2", "centre's_charge": 1.92, "centre's_neighbours": [{"atoms": "Si2–N5", "group": "NH₃, which leaves", "length_ang": 1.935, "bond_order": 0.44, "charge": -0.78, "hydrogen_bonds_accepted": 0}, {"atoms": "Si2–O1", "group": "OH", "length_ang": 1.677, "bond_order": 0.68, "charge": -0.89, "hydrogen_bonds_accepted": 1, "angle_from_the_leaving_atom": 87}, {"atoms": "Si2–O3", "group": "OH", "length_ang": 1.668, "bond_order": 0.71, "charge": -0.92, "hydrogen_bonds_accepted": 0, "angle_from_the_leaving_atom": 87}, {"atoms": "Si2–O4", "group": "OH", "length_ang": 1.677, "bond_order": 0.68, "charge": -0.89, "hydrogen_bonds_accepted": 1, "angle_from_the_leaving_atom": 88}, {"atoms": "Si2–F6", "group": "F", "length_ang": 1.711, "bond_order": 0.51, "charge": -0.65, "hydrogen_bonds_accepted": 0, "angle_from_the_leaving_atom": 180}]}, {"point": "saddle 2", "what": "Between the two ends of its descents, Si2–N5 breaks.", "unstable_mode_per_cm": "86i", "that_mode_mostly_changes": ["Si2–N5"], "free_energy_at_25_C_kJ_per_mol": {"ωB97M-V": -29.2, "PBE0-D3(BJ)": -21.8, "r²SCAN-D4": -30.1, "LC-ωPBE-D3(BJ)": -20.0, "CCSD(T)": -31.9, "ωB97M-V in C-PCM": -26.4}, "energy_without_thermal_terms_by_ωB97M-V_kJ_per_mol": -89.1, "centre": "Si2", "centre's_charge": 1.96, "centre's_neighbours": [{"atoms": "Si2–N5", "group": "NH₃, which leaves", "length_ang": 2.664, "bond_order": 0.14, "charge": -0.83, "hydrogen_bonds_accepted": 0}, {"atoms": "Si2–O1", "group": "OH", "length_ang": 1.628, "bond_order": 0.77, "charge": -0.93, "hydrogen_bonds_accepted": 0, "angle_from_the_leaving_atom": 83}, {"atoms": "Si2–O3", "group": "OH", "length_ang": 1.645, "bond_order": 0.73, "charge": -0.92, "hydrogen_bonds_accepted": 0, "angle_from_the_leaving_atom": 79}, {"atoms": "Si2–O4", "group": "OH", "length_ang": 1.625, "bond_order": 0.78, "charge": -0.94, "hydrogen_bonds_accepted": 0, "angle_from_the_leaving_atom": 82}, {"atoms": "Si2–F6", "group": "F", "length_ang": 1.637, "bond_order": 0.57, "charge": -0.62, "hydrogen_bonds_accepted": 0, "angle_from_the_leaving_atom": 176}]}, {"point": "the products' complex", "molecules": "SiH₂O₃F⁻ + NH₄⁺ + 3 H₂O", "free_energy_at_25_C_kJ_per_mol": {"ωB97M-V": -47.9, "PBE0-D3(BJ)": -52.4, "r²SCAN-D4": -59.8, "LC-ωPBE-D3(BJ)": -45.6, "CCSD(T)": -48.7, "ωB97M-V in C-PCM": -47.3}, "energy_without_thermal_terms_by_ωB97M-V_kJ_per_mol": -111.9, "centre": "Si2", "centre's_charge": 1.93, "centre's_neighbours": [{"atoms": "Si2–N5", "group": "NH₄, which leaves", "length_ang": 3.675, "bond_order": 0, "charge": -0.63, "hydrogen_bonds_accepted": 0}, {"atoms": "Si2–O1", "group": "O", "length_ang": 1.58, "bond_order": 0.97, "charge": -1.09, "hydrogen_bonds_accepted": 2}, {"atoms": "Si2–O3", "group": "OH", "length_ang": 1.635, "bond_order": 0.75, "charge": -0.96, "hydrogen_bonds_accepted": 0}, {"atoms": "Si2–O4", "group": "OH", "length_ang": 1.65, "bond_order": 0.72, "charge": -0.93, "hydrogen_bonds_accepted": 0}, {"atoms": "Si2–F6", "group": "F", "length_ang": 1.639, "bond_order": 0.58, "charge": -0.61, "hydrogen_bonds_accepted": 0}]}], "barrier": {"at_25_C_kJ_per_mol": {"ωB97M-V": 16.5, "PBE0-D3(BJ)": 21.2, "r²SCAN-D4": 17.7, "LC-ωPBE-D3(BJ)": 23.4, "CCSD(T)": 15.7, "ωB97M-V in C-PCM": 18.5}, "range_over_the_methods_kJ_per_mol": 7.7, "that_range_as_percent_of_ωB97M-V's_barrier": 47, "by_ωB97M-V_it_runs": "from intermediate 1 to saddle 2", "its_parts_by_ωB97M-V_kJ_per_mol": {"energy_in_a_vacuum": 99.5, "the_continuum": -70.2, "zero_point_energy": -11.0, "thermal_enthalpy": 2.3, "minus_T_times_entropy": -4.2}, "the_same_rise_by_the_structures'_B3LYP-D4_kJ_per_mol": 14.3}, "rates": [{"celsius": 25, "barrier_by_ωB97M-V_kJ_per_mol": 16.5, "log10_of_the_rate_per_second_with_1_mol_per_L_of_etchant": {"ωB97M-V": 9.9, "PBE0-D3(BJ)": 9.1, "r²SCAN-D4": 9.7, "LC-ωPBE-D3(BJ)": 8.7, "CCSD(T)": 10.0, "ωB97M-V in C-PCM": 9.5}}, {"celsius": 80, "barrier_by_ωB97M-V_kJ_per_mol": 19.0, "log10_of_the_rate_per_second_with_1_mol_per_L_of_etchant": {"ωB97M-V": 10.1, "PBE0-D3(BJ)": 9.9, "r²SCAN-D4": 10.4, "LC-ωPBE-D3(BJ)": 9.5, "CCSD(T)": 9.2, "ωB97M-V in C-PCM": 9.7}}], "net_reaction": {"about": "That bond's reaction with the neutral reagent, between separate molecules in the continuum with no explicit water, each at 1 mol/L but for water, which is pure. Against eight measured equilibria, ωB97M-V's net reactions are 28 kJ/mol (109%) too favourable for the four in which HF replaces a borate's OH, and 6 (47%) off on average for the rest. Against the NBS tables (Wagman et al., J. Phys. Chem. Ref. Data 11, Suppl. 2, 1982), ωB97M-V in SMD hydrates a lone HF 14 kJ/mol (43%) too weakly, and a water 4 kJ/mol (16%) too strongly, which by itself makes the side with HF too high.", "smiles": "F + N[Si](O)(O)O >> N + O[Si](O)(O)F", "free_energy_at_25_C_kJ_per_mol": {"ωB97M-V": -78.5, "PBE0-D3(BJ)": -75.1, "r²SCAN-D4": -83.5, "LC-ωPBE-D3(BJ)": -74.2, "CCSD(T)": -80.0, "ωB97M-V in C-PCM": -81.8}, "energy_without_thermal_terms_by_ωB97M-V_kJ_per_mol": -76.3}, "starts_in_the_search": 10242, "series": ["Si–NH₂, with NH₂ or OH on the centre, in which what changes is the number of OH groups on the centre", "Si(OH)₃ bound to N, in which what changes is the group that leaves", "M(OH)₃–NH₂, in which what changes is the element M", "Si(OH)₃–NH₂ with each etchant"], "structures_ang": {"the separate cluster": ["N -0.417 1.092 0.897", "Si 0.075 -0.104 -0.197", "O 1.586 -0.743 -0.027", "O -1.065 -1.280 -0.042", "O 0.206 0.508 -1.717", "H -0.840 0.843 1.788", "H 0.068 1.985 0.951", "H 1.810 -1.150 0.822", "H -0.874 -2.156 -0.409", "H -0.549 1.004 -2.066"], "the reactants' complex": ["O 0.332 -0.764 -1.819", "Si 1.554 -0.574 -0.788", "O 2.957 -1.075 -1.428", "O 1.800 0.863 -0.127", "N 1.160 -1.694 0.616", "F -0.007 1.930 1.189", "O -1.096 -0.374 1.667", "O -1.646 2.557 -0.750", "O -2.063 -0.148 -0.959", "H -0.613 -0.535 -1.535", "H 2.973 -1.809 -2.060", "H 1.068 1.335 0.420", "H 1.921 -1.752 1.306", "H 0.311 -1.342 1.127", "H 0.956 -2.657 0.318", "H -0.740 0.558 1.624", "H -1.468 -0.491 2.554", "H -1.036 2.405 0.022", "H -2.378 3.087 -0.401", "H -2.037 0.841 -0.967", "H -1.948 -0.363 -0.008"], "saddle 1": ["O 1.562 0.993 0.004", "Si 0.087 0.882 0.670", "O -1.189 1.453 -0.151", "O -0.162 -0.216 1.837", "N 0.270 2.347 1.803", "F -0.150 -1.062 -0.835", "O -2.199 -0.151 -2.096", "O -0.421 -2.801 1.046", "O 2.208 -0.879 -1.852", "H -0.564 2.500 2.384", "H -1.634 0.921 -0.860", "H -0.242 -1.183 1.635", "H 0.430 3.221 1.287", "H 1.061 2.240 2.450", "H 1.268 -1.112 -1.633", "H -3.013 -0.615 -1.847", "H -1.457 -0.701 -1.730", "H 0.385 -3.326 1.165", "H -0.301 -2.325 0.183", "H 2.188 -0.549 -2.764", "H 1.870 0.362 -0.696"], "intermediate 1": ["O 0.445 -0.018 1.760", "Si -0.257 -1.298 0.934", "O 0.361 -2.838 1.105", "O -1.422 -0.989 -0.231", "N 1.075 -1.031 -0.443", "F -1.434 -1.537 2.153", "O 1.151 2.491 0.825", "O 1.096 1.667 -1.832", "O -1.524 0.851 -2.292", "H 0.041 0.158 2.623", "H -0.083 -3.374 1.778", "H -2.332 -1.064 0.094", "H 2.021 -1.162 -0.070", "H 0.968 -1.713 -1.199", "H 1.063 -0.097 -0.888", "H 0.888 1.609 1.179", "H 0.433 3.088 1.083", "H 0.149 1.497 -2.039", "H 1.091 2.073 -0.935", "H -1.517 0.196 -1.554", "H -2.211 1.490 -2.052"], "saddle 2": ["O -0.376 0.341 1.954", "Si 1.170 -0.163 1.866", "O 1.498 -1.726 2.260", "O 2.147 0.545 0.778", "N 0.281 -1.412 -0.313", "F 1.741 0.505 3.246", "O -2.418 0.095 0.127", "O -1.227 1.507 -1.960", "O 1.485 1.293 -1.707", "H -1.035 0.148 1.250", "H 1.265 -2.385 1.592", "H 1.853 0.738 -0.152", "H -0.097 -0.721 -0.964", "H -0.450 -2.116 -0.185", "H 1.759 0.660 -2.388", "H -2.711 -0.789 -0.149", "H -3.207 0.513 0.506", "H 1.049 -1.874 -0.804", "H -1.690 1.040 -1.228", "H -1.539 2.424 -1.913", "H 0.503 1.377 -1.815"], "the products' complex": ["O 1.017 0.635 -1.018", "Si 2.187 -0.088 -0.241", "O 1.935 -0.388 1.346", "O 3.646 0.682 -0.230", "N -0.891 1.815 0.396", "F 2.475 -1.540 -0.945", "O -0.872 -0.850 -2.119", "O -0.496 -1.268 2.111", "O -2.316 -0.673 0.155", "H -0.074 1.398 -0.176", "H 1.039 -0.722 1.616", "H 3.950 1.066 -1.065", "H -0.577 2.052 1.343", "H -1.258 2.659 -0.053", "H -3.200 -1.067 0.118", "H -1.230 -0.365 -2.876", "H -0.125 -0.279 -1.763", "H -1.634 1.095 0.449", "H -1.186 -1.129 1.416", "H -0.488 -2.223 2.274", "H -1.902 -0.812 -0.739"]}, "run_times": ["search by a learned potential (OrbMol-v2) plus a model of solvation, 2 runs (11 to 21 atoms): 238 to 1,103 s each on 16 vCPUs (AMD EPYC, Intel Xeon).", "convergence of saddles, with the descents to their ends, by B3LYP-D4 in C-PCM water, in PySCF, 2 runs (21 atoms): 398 to 487 s each on 8 vCPUs (AMD EPYC).", "relaxation of the lowest candidates by B3LYP-D4 in C-PCM water, in PySCF, 3 runs (21 atoms): 293 to 356 s each on 8 vCPUs (AMD EPYC).", "vibrations by B3LYP-D4 in C-PCM water, in PySCF, 5 runs (21 atoms): 235 to 402 s each on 16 vCPUs (AMD EPYC, Intel Xeon).", "search by a learned potential (OrbMol-v2) plus a model of solvation, 4 runs (2 to 10 atoms): 11 to 237 s each on 4 vCPUs (AMD EPYC).", "relaxation of the lowest candidates by B3LYP-D4 in C-PCM water, in PySCF, 5 runs (2 to 11 atoms): 12 to 117 s each on 4 vCPUs (AMD EPYC, Intel Xeon).", "vibrations by B3LYP-D4 in C-PCM water, in PySCF, 5 runs (2 to 11 atoms): 7 to 113 s each on 4 vCPUs (AMD EPYC).", "def2-TZVPD single points in PySCF, in four functionals in SMD water, and in ωB97M-V also in C-PCM and a vacuum, 10 runs (2 to 21 atoms): 11 to 701 s each on 4 vCPUs (AMD EPYC, Intel Xeon)."]}